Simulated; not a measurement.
{"formula": "NiSi2", "space_group": "Cmce", "property": "surface energy and work function", "of": {"face": "(0 0 1)", "termination": "half a plane of Si, with Si at 0.51 Å beneath it as cut"}, "method": {"name": "r²SCAN on a slab", "program": "dft", "known_error": "In our r²SCAN tests, work functions were 0.2 eV too low on average and up to 0.7 (37 faces of 16 crystals), and five elements' mean surface energies within 21% of measurement; compounds' are untested."}, "notes": ["The slab has no spin, so any moment that Ni would take up at the face is left out.", "The surface stress is rough: in our test on one face of a metal, it went from 0.8 to 1.9 N/m with the mesh and the thickness.", "The cut leaves half of one plane on each side, and a face that ends in a whole plane can have very different values.", "The cut breaks 28.9 Ni–Si (2.32 to 2.40 Å) and 7.2 Si–Si (2.63 Å) bonds per nm², for the two new faces together.", "The slab is bare and stoichiometric. A learned potential (PET-OMat) chose its cut and starting positions, from which r²SCAN relaxed it. A reconstruction may have been missed, and no other thickness was tried."], "values": {"surface_energy_J_per_m2": 1.48, "work_function_eV": 4.83, "tensile_surface_stress_averaged_over_directions_N_per_m": -0.9, "outer_atoms_move_out_from_slab_middle_A": {"Si": -0.22}}, "measured": ["Measured on NiSi2 (Fm-3m): work function 5.03 eV."], "structure": {"cell": {"a": 10.132, "b": 5.471, "c": 5.469}, "sites": [["Ni", "8d", 0.1206, 0, 0], ["Si", "8e", 0.25, 0.2435, 0.25], ["Si", "8f", 0, 0.1545, 0.344]], "relaxed_in": "r²SCAN", "starting_structure": "a calculated one from the Alexandria database", "slab": {"atoms": 48, "thickness_A": 10.9, "surface_cell": {"a": 5.47, "b": 10.13, "gamma": 90.0}}}, "ground_state": {"method": "r²SCAN", "program": "dft", "energy_above_hull_meV_per_atom": 76, "magnetic_order": "none"}, "notes_on_the_results": {"notes": ["Another cut of this face gives 1.5 J/m², as the mean of its two sides.", "Another cut of this face gives 1.49 J/m², as the mean of its two sides.", "The remaining notes are on the crystal's structure and ground state.", "The crystal lies 76 meV per atom above another structure of this formula, a measured one (COD 1537763) in space group Fm-3m."]}, "run_times": {"this_property": ["The learned potential PET-OMat, first guess at the structure, which DFT may not use (12 atoms): 9 s on 4 vCPUs (Intel Xeon).", "The learned potential PET-OMat, screening and relaxations of candidate slabs, 4 runs (at most 112 atoms): from 45 s (1 face) to 4.0 min (14 faces) on 16 vCPUs, summing to 6.6 min.", "r²SCAN relaxation in a fixed cell, 5 runs (cell with vacuum, 5 steps): from 29 s (24 atoms, 49 k-points) to 64 s (48 atoms, 28 k-points) on 16 vCPUs (AMD EPYC), summing to 3.5 min.", "r²SCAN single point, 10 runs: from 12 s (12 atoms, 1,200 k-points) to 2.0 min (48 atoms, 60 k-points, cell with vacuum) on 16 vCPUs (AMD EPYC), summing to 7.0 min.", "Together these used 4.6 vCPU-hours.", "These runs were for 5 cuts of its faces together."]}}